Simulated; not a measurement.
{"series": "Core levels of the products of the adsorption of compounds of Mo on amorphous SiO₂ with 4.1 F per nm²", "what_changes": "the ligands", "about": "These values are gathered from the members' own records, and the series may have further members that aren't given here. A pair of members is compared in the methods that have both. The methods disagree on it if two put it in opposite orders, each by more than any stated margin, and it's otherwise too close to tell if one is within that margin. Signs are counted likewise. A percentage is null where the mean size is within the margin. Agreement between methods doesn't show that they're right.", "quantities": [{"quantity": "Mo 3d5/2 binding energy from the clean face's vacuum level, in eV", "methods_and_checks": ["Plane-wave PAW DFT in VASP 6.6.1, as the difference of total energies with and without a core hole, corrected on a surface for the hole's periodic images. Each functional takes the same structure, which r²SCAN+rVV10 in our DFT code relaxed, mostly from a learned potential's proposal. Each element's binding energies are tied to one measured line, so the functionals' agreement on their size shows little, and it's their changes between members that test them. The runs have a frozen core, and on our test molecules r²SCAN's 2p shifts of Al, Si, P and S were on average 6 to 7% larger than all-electron PySCF's, by up to 0.6 eV, and some metals' were off by as large a share or more. A small shift whose initial- and final-state parts nearly cancel can be off by a larger one. A member with unlike atoms of an element gives the sort that its note names. Unless the quantity names an element, that atom can be of another element from one member to the next, as the one that binds comes first. Outside metals each face has its own zero, its vacuum level, so a change of binding energy between faces includes that of their potentials, and spectra wouldn't show it as it stands. Members can differ in their site and coverage, and their own records have the known errors."], "members": [{"member": "MoOCl4", "note": "3d5/2 of Mo in Cl3MoO, bonded to O and 3 Cl, and to O of the surface; its own record has a doubt; its sort is unchecked against measurements. Its energy was slow to settle, probably as electrons drifted into a level that the hole pulls down, so every functional's value may include some or all of that transfer. Its values, but for PBEsol's, are from a second start, which stops sooner, with less transfer of electrons, and where a transfer is real the first may be the better.", "HSE06": 240.39, "PBEsol": 238.97}, {"member": "Mo(NMe2)4", "note": "3d5/2 of Mo in C8H24MoN4, bonded to 4 N, and to 2 O of the surface; its sort is unchecked against measurements", "r²SCAN": 234.12, "HSE06": 234.66, "PBEsol": 233.85}]}, {"quantity": "shift of the named atom's line from the free molecule's, in eV", "methods_and_checks": ["Plane-wave PAW DFT in VASP 6.6.1, as the difference of total energies with and without a core hole, corrected on a surface for the hole's periodic images. Each functional takes the same structure, which r²SCAN+rVV10 in our DFT code relaxed, mostly from a learned potential's proposal. Each element's binding energies are tied to one measured line, so the functionals' agreement on their size shows little, and it's their changes between members that test them. The runs have a frozen core, and on our test molecules r²SCAN's 2p shifts of Al, Si, P and S were on average 6 to 7% larger than all-electron PySCF's, by up to 0.6 eV, and some metals' were off by as large a share or more. A small shift whose initial- and final-state parts nearly cancel can be off by a larger one. A member with unlike atoms of an element gives the sort that its note names. Unless the quantity names an element, that atom can be of another element from one member to the next, as the one that binds comes first. Outside metals each face has its own zero, its vacuum level, so a change of binding energy between faces includes that of their potentials, and spectra wouldn't show it as it stands. Members can differ in their site and coverage, and their own records have the known errors."], "members": [{"member": "MoOCl4", "note": "3d5/2 of Mo in Cl3MoO, bonded to O and 3 Cl, and to O of the surface; counted from free MoOCl4's Mo bonded to O and 4 Cl; its own record has a doubt; its sort is unchecked against measurements. Its energy was slow to settle, probably as electrons drifted into a level that the hole pulls down, so every functional's value may include some or all of that transfer. Its values, but for PBEsol's, are from a second start, which stops sooner, with less transfer of electrons, and where a transfer is real the first may be the better.", "HSE06": -0.4, "PBEsol": -0.56}, {"member": "Mo(NMe2)4", "note": "3d5/2 of Mo in C8H24MoN4, bonded to 4 N, and to 2 O of the surface; counted from free Mo(NMe2)4's Mo bonded to 4 N; its sort is unchecked against measurements", "r²SCAN": 0.63, "HSE06": 0.64, "PBEsol": 0.58}]}, {"quantity": "shift from the substrate's own line, of a surface atom that the species has changed, in eV", "methods_and_checks": ["Plane-wave PAW DFT in VASP 6.6.1, as the difference of total energies with and without a core hole, corrected on a surface for the hole's periodic images. Each functional takes the same structure, which r²SCAN+rVV10 in our DFT code relaxed, mostly from a learned potential's proposal. Each element's binding energies are tied to one measured line, so the functionals' agreement on their size shows little, and it's their changes between members that test them. The runs have a frozen core, and on our test molecules r²SCAN's 2p shifts of Al, Si, P and S were on average 6 to 7% larger than all-electron PySCF's, by up to 0.6 eV, and some metals' were off by as large a share or more. A small shift whose initial- and final-state parts nearly cancel can be off by a larger one. A member with unlike atoms of an element gives the sort that its note names. Unless the quantity names an element, that atom can be of another element from one member to the next, as the one that binds comes first. Outside metals each face has its own zero, its vacuum level, so a change of binding energy between faces includes that of their potentials, and spectra wouldn't show it as it stands. Members can differ in their site and coverage, and their own records have the known errors."], "members": [{"member": "MoOCl4", "note": "2p3/2 of surface Si bonded to 3 O, and to Cl of the species; its sort is unchecked against measurements", "r²SCAN": -0.11, "HSE06": -0.1, "PBEsol": -0.13}, {"member": "Mo(NMe2)4", "note": "2p3/2 of surface Si bonded to 3 O, and to N of the species; its sort is unchecked against measurements", "r²SCAN": -0.49, "HSE06": -0.4, "PBEsol": -0.54}], "agreement": {"margin": 0.1, "all methods": {"on_each_member's_sign": {"agree": 1, "disagree": 0, "too_close_to_tell": 1}, "on_each_pair's_order": {"agree": 1, "disagree": 0}}, "HSE06 against r²SCAN": {"on_each_member's_sign": {"agree": 1, "disagree": 0, "too_close_to_tell": 1}, "on_each_pair's_order": {"agree": 1, "disagree": 0}, "mean_difference": 0.05, "mean_absolute_difference_as_percent_of_the_mean_size": 16.7, "mean_absolute_difference_in_changes_between_members_as_percent_of_their_mean_size": 21.1}, "PBEsol against r²SCAN": {"on_each_member's_sign": {"agree": 2, "disagree": 0}, "on_each_pair's_order": {"agree": 1, "disagree": 0}, "mean_difference": -0.035, "mean_absolute_difference_as_percent_of_the_mean_size": 11.7, "mean_absolute_difference_in_changes_between_members_as_percent_of_their_mean_size": 7.9}}}]}